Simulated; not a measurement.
{"formula": "MgZn2Se3", "space_group": "Cc", "property": "point defect", "of": {"defect": "Mg on Zn's site", "site": ["Zn", "4a", 0.0007, 0.2527, 0.5005]}, "method": {"name": "DD-RSH-CAM supercell at one k-point, with the atoms held where r²SCAN left them after a search in PBEsol, and corrected for its size", "program": "VASP 6.6.1, with our DFT code for the band gap and the permittivities, and pydefect 0.10.1 for the correction"}, "notes": ["An electron that might trap itself beside it wasn't sought. Only the nearest neighbours are listed, so longer bonds may be left out.", "The remaining notes are on the crystal's structure and ground state.", "The gap in r²SCAN is typically 20 to 30% too narrow, by our tests."], "values": {"host_band_gap_eV": 3.52, "stable_charges": [0], "transition_levels": []}, "structure": {"cell": {"a": 7.051, "b": 12.238, "c": 7.042, "beta": 109.34}, "sites": [["Mg", "4a", 0, 0.0856, 0], ["Zn", "4a", 0.0007, 0.2527, 0.5005], ["Zn", "4a", 0.0019, 0.4172, 0.0005], ["Se", "4a", 0.37, 0.411, 0.1162], ["Se", "4a", 0.3714, 0.2432, 0.629], ["Se", "4a", 0.3861, 0.0824, 0.1296]], "relaxed_in": "r²SCAN", "starting_structure": "a calculated one from the Alexandria database"}, "ground_state": {"method": "r²SCAN", "program": "our DFT code", "energy_above_hull_meV_per_atom": 13, "magnetic_order": "none"}, "notes_on_the_results": {"notes": ["Charges from +2 to −2 were calculated, in a supercell of 48 atoms whose images lie 10.8 Å apart. There, at one mean-value k-point, away from Γ, VASP relaxed 17 defect structures with PBEsol, and then, with r²SCAN, the best at each charge that the defect held. A relaxation stops, often at its first step in the second functional, once it is predicted to gain under 4 meV more in the first or 8 meV in the second, and that gain is counted. One that runs out of steps may have up to 50 meV left. The size correction (after Kumagai and Oba) uses a static permittivity of 8.4 to 8.5 by axis. Of two sites it is on the one that is lowest at a charge of 0, by 0.01 eV in PBEsol. Its other charges were started only there, and on another site its levels may differ.", "VASP then ran DD-RSH-CAM on two of the defect's structures and on the perfect cell, with the atoms held. Those are the states that were stable in r²SCAN or might become so, and the hybrid hasn't tested any other charge. The valence-band top is the perfect cell's highest level, moved by r²SCAN's step from its k-point to the true top, and the gap of 3.5 eV is DD-RSH-CAM's by our DFT code. DD-RSH-CAM's share of exact exchange falls from 100% at short range to 18% at long range, which is the inverse of the crystal's electronic permittivity, and is half way between at 0.4 Å.", "The defect is neutral at every Fermi level, with no level found in the gap. No positive state was found to be stable in the gap (though the crossing (+2/0) lies only 0.24 eV inside the valence band). No negative state was found to be stable in the gap.", "Counting from the valence-band top, the study from r²SCAN's energies, in HSE06's gap of 2.8 eV, has no level in the gap.", "At a charge of 0, it has 4 Se at 2.56 Å, where Zn had 4 Se at 2.46 Å."], "on_the_method": {"known_error": "This sort of defect wasn't checked systematically, but donors' levels deeper than 0.1 eV were 0.4 eV from measured ones on average, and anion vacancies' 0.2 eV."}}, "run_times": {"this_property": ["Our DFT code, r²SCAN DFPT permittivity and Born charges with their ground state (12 atoms, 60 k-points, 5×5×5 k-mesh for the density and further k-points of its own for the field's response): 1.7 min on 16 vCPUs (Intel Xeon).", "Our DFT code, RPA@r²SCAN dielectric matrix at one q-point with its ground state (12 atoms, 3 k-points, 1,196 empty bands, 150 eV screening cutoff): 59 s on 16 vCPUs (AMD EPYC).", "Our DFT code, DD-RSH-CAM single point (12 atoms, 36 k-points): 2.3 min on 16 vCPUs (Intel Xeon).", "Our DFT code, r²SCAN single point (12 atoms, 36 k-points): 13 s on 4 vCPUs (AMD EPYC).", "Our DFT code, HSE06 single point (12 atoms, 36 k-points): 69 s on 16 vCPUs (AMD EPYC).", "Our DFT code, r²SCAN single point with band energies (12 atoms, 4×4×4 k-mesh, bands at 4 k-points): 18 s on 4 vCPUs (AMD EPYC).", "Our DFT code, r²SCAN DFPT Γ-point phonons, permittivity and Born charges with their ground state (12 atoms, 60 k-points, 5×5×5 k-mesh for the density and further k-points of its own for the field's response): 1.8 min on 16 vCPUs (AMD EPYC).", "pydefect, finite-size charge corrections, 17 runs: 2 to 4 s each on 4 vCPUs (AMD EPYC), summing to 50 s.", "Its runs, timed or not, include those on the perfect crystal, and the semilocal search for the defect's structures."]}}